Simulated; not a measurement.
{"formula": "LiCl", "space_group": "Fm-3m", "property": "relaxed structure and ground state", "method": {"name": "r²SCAN0", "program": "dft", "in_general": "The crystal is relaxed with density functional theory in a plane-wave PAW code, using r²SCAN0, a hybrid of r²SCAN with a quarter of exact exchange, with spin. DFT starts from a learned potential's guess (PET-MAD or PET-OMat) where that lies near the starting structure, and from the starting structure too where the guess goes far. A few collinear magnetic orders are tried wherever a moment survives, and the relaxation keeps the starting symmetry unless such an order lowers it. All this is at 0 K, for perfectly ordered crystals, without zero-point energy, spin–orbit coupling, a Hubbard U or long-range dispersion forces. Here r²SCAN relaxes each crystal first and searches its magnetic orders. r²SCAN0 then relaxes it again on a coarser k-mesh, and its energy is corrected to the usual mesh by the change that r²SCAN shows between the two. In HSE06, where we tested it, that leaves an error of about 2 meV per atom in an insulator, and up to 20 in a metal. Where both functionals give a crystal no moments and a gap of over 0.15 eV, and r²SCAN shows that the coarser mesh displaces its structure, that is corrected in the same way."}, "values": {"volume_Å3_per_atom": 16.51, "density_g_per_cm3": 2.13, "formation_energy_eV_per_atom": -2.111, "band_gap_eV": 9.12, "least_direct_gap_eV": 9.12, "magnetic_order": "none"}, "structure": {"cell": {"a": 5.093}, "sites": [["Li", "4a", 0, 0, 0], ["Cl", "4b", 0.5, 0.5, 0.5]], "relaxed_in": "r²SCAN0", "starting_structure": "a measured one from the Crystallography Open Database", "before_relaxation": {"space_group": "Fm-3m", "cell": {"a": 5.143}, "sites": [["Li", "4a", 0, 0, 0], ["Cl", "4b", 0.5, 0.5, 0.5]]}}, "measured": ["Measured at an unlisted temperature: a = 5.143 Å (Physikalische Zeitschrift 24, 209, 1923; COD 1010326). Cells that old were often given in kX units, and so may be 0.2% too short. The relaxed volume is 2.9% smaller."], "notes_on_the_results": {"notes": ["Relaxed LiCl: space group Fm-3m, 2 atoms in the primitive cell, 16.51 Å³ per atom, 2.13 g/cm³", "Neighbours: Li has 6 Cl at 2.55 Å [LiCl₆ octahedron]. Cl has 6 Li at 2.55 Å. The shortest Li–Li distance is 3.60 Å.", "Formation energy: −2.111 eV per atom, from bcc Li (space group Im-3m) and Cl₂ molecules.", "Magnetism: no moments.", "r²SCAN had relaxed the crystal to 16.70 Å³ per atom.", "Band gap (r²SCAN0): 9.12 eV, direct, at Γ. On this structure r²SCAN's gap is 7.36 eV, and direct."]}, "run_times": {"this_calculation": ["r²SCAN single point, 4 runs (2 atoms): from 3 s (10×10×10 k-mesh) to 5 s (7×7×7 k-mesh, spin-polarised) on 4 vCPUs (Intel Xeon), summing to 15 s.", "r²SCAN relaxation (2 atoms, 7×7×7 k-mesh, 4 steps): 4 s on 4 vCPUs (Intel Xeon).", "r²SCAN0 relaxation (2 atoms, 5×5×5 k-mesh, 4 steps): 16 s on 16 vCPUs (Intel Xeon).", "r²SCAN single point with band energies, 2 runs (2 atoms, 7×7×7 k-mesh): 1 s (bands at 72 k-points) and 2 s (bands at 9 k-points) on 4 vCPUs (Intel Xeon).", "r²SCAN0 single point with band energies (2 atoms, 5×5×5 k-mesh, bands at 2 k-points): 17 s on 16 vCPUs (Intel Xeon).", "Together these used 10 vCPU-minutes."]}}